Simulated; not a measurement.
{"formula": "ThNi2Al3", "space_group": "P6/mmm", "property": "relaxed structure and formation energy", "method": {"name": "r²SCAN", "program": "our DFT code", "known_error": "On alloys and other crystals with few anions or none in our tests, it missed measured formation enthalpies by 0.05 eV per atom and volumes by 1.5% on average. Its competing phases and elements may have used one too. Put on one zero, their energies agreed within 0.13 meV per atom in nine of ten, but about one magnetic run in fifty ended in another state."}, "notes": ["A learned potential took the relaxation's first steps, and DFT finished it. No distortion of lower symmetry was looked for, except any that an order of spins or orbitals brings, so the crystal may be unstable against one.", "The values with spin–orbit coupling rest on a further run, with no atom moved. All the others leave it out. In our tests on ThN and ThTe, the coupling raised the formation energy by 0.01 eV per atom in our DFT code, but by 0.06 and 0.03 in VASP.", "The hull is built from a list of measured and predicted phases of these elements, in the same method. Most of those were relaxed by a learned potential and then loosely by DFT, which in a few left the potential's cell as it was.", "In our tests the cohesive energies of 22 transition metals missed by 0.4 eV per atom on average, and a compound carries its elements' errors in proportion.", "In our tests the cohesive energies of Th to Cm missed by up to 1 eV per atom.", "The states at the Fermi level are averaged over about 0.1 eV.", "The formation energy is relative to fcc Th, ferromagnetic fcc Ni and fcc Al.", "Our list of phases has no other structure of this formula, so none was compared.", "Thorium has no stable isotope, so this crystal is radioactive."], "values": {"formation_energy_eV_per_atom": -0.668, "energy_above_hull_meV_per_atom": 0, "cohesive_energy_eV_per_atom": 5.0, "band_gap_eV": 0.0, "states_at_fermi_level_per_eV_per_atom": 0.41, "unenhanced_sommerfeld_coefficient_mJ_per_K2_per_mol_of_atoms": 0.97, "density_g_per_cm3": 7.27, "volume_Å3_per_atom": 16.37, "magnetic_order": "none", "formation_energy_with_spin_orbit_eV_per_atom": -0.673, "band_gap_with_spin_orbit_eV": 0.0, "states_at_fermi_level_with_spin_orbit_per_eV_per_atom": 0.42, "dimensions_of_bonding": 3, "is_polar": false, "nearest_neighbours_Å": {"Ni–Al": 2.54, "Th–Ni": 3.06}, "neighbours": {"Th": "6 Ni at 3.06 Å and 12 Al at 3.33 Å", "Ni": "6 Al at 2.54 Å, 3 Th at 3.06 Å and 3 Ni at 3.06 Å", "Al": "4 Ni at 2.54 Å, 4 Al at 2.65 Å and 4 Th at 3.33 Å [icosahedron]"}, "lowest_mixture_of_other_formulas": [{"formula": "ThNiAl3", "space_group": "I4mm", "share_of_atoms": 0.417, "formation_energy_eV_per_atom": -0.607, "structure_is_by_analogy": true}, {"formula": "NiAl", "space_group": "Pm-3m", "share_of_atoms": 0.333, "formation_energy_eV_per_atom": -0.676, "structure_is_from": "the Materials Project"}, {"formula": "ThNiAl", "space_group": "P-62m", "share_of_atoms": 0.25, "formation_energy_eV_per_atom": -0.602, "structure_is_from": "the Materials Project"}], "energy_above_that_mixture_meV_per_atom": -39}, "measured": ["Measured: Sommerfeld coefficient 1.41 mJ/(K²·mol of atoms) (Haucke compound, polycrystal, under 2% second phase, low-temperature calorimetry).", "Measured: band gap 0 eV (Haucke compound, a metal, no gap)."], "structure": {"cell": {"a": 5.294, "c": 4.048}, "sites": [["Th", "1a", 0, 0, 0], ["Ni", "2c", "1/3", "2/3", 0], ["Al", "3g", 0.5, 0, 0.5]], "relaxed_in": "r²SCAN", "before_relaxation": {"source": "a calculated one from the Materials Project", "space_group": "P6/mmm", "cell": {"a": 5.291, "c": 4.042}, "sites": [["Th", "1a", 0, 0, 0], ["Ni", "2c", "1/3", "2/3", 0], ["Al", "3g", 0.5, 0, 0.5]]}}, "notes_on_the_results": {"notes": ["The relaxed crystal is itself among the listed phases, one from the Materials Project, and the Materials Project or the COD lists a sample in its space group.", "No lower state came from starting with parallel spins."]}, "run_times": {"relaxation_and_ground_state": ["Our DFT code, r²SCAN single point, 5 runs (6 atoms): from 5 s (441 k-points, light settings) to 10 s (1,200 k-points) on 4 vCPUs (AMD EPYC), summing to 39 s.", "Our DFT code, r²SCAN relaxation (6 atoms, 441 k-points, 4 steps): 9 s on 4 vCPUs (AMD EPYC).", "Our DFT code, r²SCAN relaxation (6 atoms, 1,200 k-points, 4 steps): 7 s on 16 vCPUs (AMD EPYC).", "Our DFT code, r²SCAN single point with band energies (6 atoms, 640 k-points, bands at 192 k-points): 11 s on 4 vCPUs (AMD EPYC).", "Our DFT code, r²SCAN single point with density of states (6 atoms, 252 k-points, 2,016-point k-mesh for the density of states): 8 s on 4 vCPUs (AMD EPYC).", "Our DFT code, r²SCAN+SOC single point with density of states (6 atoms, 252 k-points, 2,016-point k-mesh for the density of states): 7 s on 16 vCPUs (AMD EPYC).", "Together these used 8.2 vCPU-minutes."]}}